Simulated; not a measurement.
{"material": "ZrSeS on HfSe₂", "family": "stacked monolayers of transition-metal dichalcogenides", "design": {"first": "HfSe2", "second": "ZrSeS"}, "what": "The band offsets of one monolayer on another. The barrier for an electron is the second sheet's conduction edge less the first's, and for a hole the first's valence edge less the second's. Where a sheet's two faces are of different elements, the one named last faces the other sheet. A polar sheet's free structure may be given either way up. No sheet's stability was tested. Structures are Cartesian, in Å.", "method": "Each free sheet is relaxed in r²SCAN+rVV10 within its structure type, after a rough relaxation in PBEsol. Its band edges against the vacuum are HSE06's, with r²SCAN's shift by spin–orbit coupling. A slightly strained common cell, relaxed in r²SCAN+rVV10, adds the dipole that joining makes. It stands for a twisted or incommensurate stack, on which the spacing and binding depend. The sheets' mixing of states and screening of each other are left out, as are excitons, and an alloy is one ordered cell. All is in VASP, without spin polarisation.", "check_against_measurements": {"summary": "Five measured barriers for electrons, all between dichalcogenides of Mo, W or Pt, were missed by 0.07 eV on average, and the difference between two that share a sheet by 0.13 eV, against 0.29 for predicting no change. Three are differences of excitons' energies that neglect their binding, so are probably too small (Baranowski 2017, Catanzaro 2023, Zhao 2024), one is converted from a valence offset (Li 2021, with Goryca 2019's gaps), and the only one from tunnelling spectra was missed by 0.26 eV (Zhang 2025). No polar sheet, no sheet of Zr, Hf or Pd, and no gap or binding energy was checked.", "properties": {"barrier for electrons": {"bar": "missed, with only five measured junctions and four independent changes, where it asks for six of each (their error in a change was 0.13 eV, against 0.29 for predicting none)", "least_change_taken_as_resolved": "0.3 eV"}}, "failed": {"barrier for holes": "an error in a change of 1.12 eV, against a bar of 0.35 and 1.07 for predicting no change, mostly through three doubtful measurements among nine"}}, "caution": "Some of these results are doubtful; see the notes after them.", "first": {"name": "HfSe2", "formula": "HfSe2", "structure_type": "octahedra, like CdI₂", "edges_against_the_facing_vacuum_eV": {"r2SCAN": {"valence": -5.887, "conduction": -4.928}, "HSE06": {"valence": -6.115, "conduction": -4.794}, "HSE06_with_spin_orbit_shift": {"valence": -5.924, "conduction": -4.792}}, "edges_in_this_cell's_zone": ["Γ", "M"], "gap_eV": 1.132, "least_direct_gap_eV": 2.052, "vacuum_rise_from_far_to_facing_side_eV": -0.0, "before_relaxing": {"symbols": ["Se", "Hf", "Se"], "cell": [[3.861, 0.0, 0.0], [-1.9305, 3.343724, 0.0], [0.0, 0.0, 17.046895]], "positions": [[-0.0, 2.229149, 7.0], [0.0, 0.0, 8.523448], [1.9305, 1.114575, 10.046895]]}, "relaxed": {"symbols": ["Se", "Hf", "Se"], "cell": [[3.752469, 0.0, 0.0], [-1.876235, 3.249734, 0.0], [0.0, 0.0, 17.114778]], "positions": [[-0.0, 2.166489, 7.0], [-0.0, 0.0, 8.557389], [1.876235, 1.083245, 10.114778]]}}, "second": {"name": "ZrSeS", "formula": "ZrSeS", "structure_type": "octahedra, like CdI₂", "edges_against_the_facing_vacuum_eV": {"r2SCAN": {"valence": -6.17, "conduction": -5.092}, "HSE06": {"valence": -6.421, "conduction": -4.932}, "HSE06_with_spin_orbit_shift": {"valence": -6.305, "conduction": -4.929}}, "edges_in_this_cell's_zone": ["Γ", "M"], "gap_eV": 1.376, "least_direct_gap_eV": 1.981, "vacuum_rise_from_far_to_facing_side_eV": -0.084, "before_relaxing": {"symbols": ["S", "Zr", "Se"], "cell": [[3.6751, 0.0, 0.0], [-1.83755, 3.18273, 0.0], [0.0, 0.0, 17.151943]], "positions": [[-0.0, 2.12182, 7.0], [0.0, 0.0, 8.450097], [1.83755, 1.06091, 10.151943]]}, "relaxed": {"symbols": ["S", "Zr", "Se"], "cell": [[3.73564, 0.0, 0.0], [-1.86782, 3.235159, 0.0], [0.0, 0.0, 17.006284]], "positions": [[-0.0, 2.156773, 7.0], [-0.0, 0.0, 8.38677], [1.86782, 1.078386, 10.006284]]}}, "alignment": "type II, with electrons in ZrSeS and holes in HfSe₂, 1.02 eV apart", "barriers_from_first_into_second_eV": {"electron": -0.113, "hole": 0.357}, "stack": {"principal_strains": [[-0.0022, -0.0022], [0.0023, 0.0023]], "spacing_A": 3.362, "rigid_binding_meV_per_A2": 13.6, "rise_of_second_sheet_by_the_dipole_eV": 0.024, "before_relaxing": {"symbols": ["Se", "Hf", "Se", "Se", "Hf", "Se", "Se", "Hf", "Se", "Se", "Hf", "Se", "Se", "Hf", "Se", "Se", "Hf", "Se", "Se", "Hf", "Se", "S", "Zr", "Se", "S", "Zr", "Se", "S", "Zr", "Se", "S", "Zr", "Se", "S", "Zr", "Se", "S", "Zr", "Se", "S", "Zr", "Se"], "cell": [[9.905863, 0.0, 0.0], [4.95293, 8.578728, 0.0], [0.0, 0.0, 23.460062]], "positions": [[9.905862, 5.719152, 7.0], [8.490739, 7.353196, 8.557389], [7.783177, 5.310641, 10.114778], [3.537807, 4.49362, 7.0], [12.028547, 6.127663, 8.557389], [11.320985, 4.085108, 10.114778], [7.075615, 3.268087, 7.0], [5.660492, 4.90213, 8.557389], [4.952931, 2.859575, 10.114778], [10.613424, 2.042554, 7.0], [9.198301, 3.676598, 8.557389], [8.490739, 1.634043, 10.114778], [4.245369, 0.817022, 7.0], [2.830246, 2.451065, 8.557389], [2.122685, 0.40851, 10.114778], [12.736108, 8.170217, 7.0], [6.368054, 1.225533, 8.557389], [10.613423, 7.761706, 10.114778], [6.368053, 6.944685, 7.0], [0.0, 0.0, 8.557389], [4.245369, 6.536173, 10.114778], [10.215862, 5.889152, 13.453778], [11.630985, 7.523196, 14.840548], [9.5083, 7.931707, 16.460062], [9.508301, 2.212554, 13.453778], [10.923424, 3.846598, 14.840548], [8.800739, 4.255109, 16.460062], [6.678054, 4.663619, 13.453778], [8.093177, 6.297663, 14.840548], [5.970492, 6.706174, 16.460062], [5.970493, 0.987021, 13.453778], [7.385616, 2.621065, 14.840548], [5.262931, 3.029576, 16.460062], [3.140246, 3.438087, 13.453778], [4.555369, 5.07213, 14.840548], [12.338547, 5.480642, 16.460062], [7.385615, 8.340217, 13.453778], [3.847808, 1.395533, 14.840548], [1.725123, 1.804044, 16.460062], [13.75367, 7.114684, 13.453778], [0.31, 0.17, 14.840548], [8.093178, 0.578511, 16.460062]]}, "relaxed": {"symbols": ["Se", "Hf", "Se", "Se", "Hf", "Se", "Se", "Hf", "Se", "Se", "Hf", "Se", "Se", "Hf", "Se", "Se", "Hf", "Se", "Se", "Hf", "Se", "S", "Zr", "Se", "S", "Zr", "Se", "S", "Zr", "Se", "S", "Zr", "Se", "S", "Zr", "Se", "S", "Zr", "Se", "S", "Zr", "Se"], "cell": [[9.905863, 0.0, 0.0], [4.95293, 8.578728, 0.0], [0.0, 0.0, 23.482316]], "positions": [[9.906334, 5.719256, 7.0], [8.491278, 7.352903, 8.561538], [7.786581, 5.312346, 10.122416], [3.538087, 4.493016, 7.000608], [12.027863, 6.127452, 8.562173], [11.320043, 4.085339, 10.126488], [7.075375, 3.267872, 7.000747], [5.660985, 4.90141, 8.561097], [4.954104, 2.859926, 10.126472], [10.613227, 2.042798, 7.000539], [9.198696, 3.676724, 8.562147], [8.4874, 1.631511, 10.121442], [4.245448, 0.817583, 7.000804], [2.830488, 2.452122, 8.561417], [2.12089, 0.412453, 10.115131], [12.736031, 8.170438, 7.00067], [6.367592, 1.225371, 8.560902], [10.612904, 7.761373, 10.126197], [6.368049, 6.944527, 7.000667], [-0.000211, 0.000333, 8.560929], [4.247954, 6.53297, 10.114873], [10.215487, 5.888415, 13.477856], [11.630499, 7.522891, 14.865906], [9.508225, 7.931511, 16.481917], [9.51188, 2.214046, 13.484151], [10.922509, 3.845312, 14.864821], [8.800716, 4.254903, 16.481906], [6.674375, 4.662879, 13.482739], [8.093521, 6.298165, 14.866127], [5.970321, 6.705961, 16.481933], [5.970349, 0.989004, 13.480166], [7.384704, 2.621386, 14.864146], [5.26379, 3.029357, 16.482316], [3.141297, 3.436541, 13.479287], [4.55517, 5.070694, 14.866491], [12.337982, 5.480078, 16.481452], [7.387593, 8.336433, 13.491718], [3.848686, 1.396569, 14.864954], [1.725438, 1.804893, 16.481549], [13.751832, 7.118333, 13.491314], [0.309548, 0.170281, 14.866807], [8.092816, 0.579185, 16.481857]]}}, "notes_on_the_results": {"warnings": ["One barrier is too near zero for this method to settle the type of alignment."]}, "run_times": ["r²SCAN+rVV10 relaxation of a free sheet in VASP, on 9×9 k-points, 2 runs (3 atoms): 398 to 416 s each on 16 vCPUs (AMD EPYC).", "r²SCAN and HSE06 bands of a free sheet in VASP, on 12×12 k-points, 2 runs (3 atoms): 106 to 125 s each on 16 vCPUs (Intel Xeon).", "r²SCAN bands of a free sheet with spin–orbit coupling in VASP, on 24×24 k-points, 2 runs (3 atoms): 241 to 272 s each on 16 vCPUs (AMD EPYC).", "r²SCAN+rVV10 search for the stack's spacing in VASP, on 3×3 k-points (42 atoms): 820 s on 16 vCPUs (Intel Xeon).", "r²SCAN+rVV10 relaxation of the stack in VASP, on 3×3 k-points (42 atoms): 1,314 s on 16 vCPUs (Intel Xeon).", "r²SCAN+rVV10 energy and dipole of the stack in VASP, on 3×3 k-points (42 atoms): 885 s on 16 vCPUs (Intel Xeon).", "r²SCAN+rVV10 energy and dipole of the stack's lower sheet in VASP, on 3×3 k-points (21 atoms): 836 s on 16 vCPUs (AMD EPYC).", "r²SCAN+rVV10 energy and dipole of the stack's upper sheet in VASP, on 3×3 k-points (21 atoms): 515 s on 16 vCPUs (Intel Xeon)."]}